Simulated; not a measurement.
{"formula": "NiCoFeO4", "space_group": "Imma", "property": "orbital make-up of the electronic states", "method": {"name": "r²SCAN+U (U = 2.4 eV on Ni, 2.3 eV on Co and 2.5 eV on Fe), with Löwdin's projections of the states", "program": "our DFT code", "known_error": "In our tests on eleven compounds of Cr to Ni, VASP's U, which acts on other orbitals than our DFT code's, gave the d states 1 to 9 points more of the valence edge, in one made the lowest empty state another band's, and moved the d states' centre up by up to 0.4 eV and the anion's p down by up to 0.6 in the five where those were compared, while another choice of orbitals often changes a share by 10 to 60% of itself."}, "notes": ["Our DFT code projects the states on free atoms' orbitals, made orthogonal by Löwdin's method, and our own script averages over energy, so counts and shares are approximate.", "A shell's centre is the mean energy of the middle 80% of its filled states, over all its element's atoms, and its marks are the means around their 10% and 90% points. Its count includes its share of the bonds, so a formally empty shell has one too.", "What a shell has below the lowest energy that is counted, as in the 2s bands of N, O and F, is left out, so its count can be short.", "Energies are from the valence-band top, and states are counted down to −12 eV. A shell may have gaps between its marks, so its centre is a mean and needn't be a level. Weight in a distant band can pull a mark far out, and the centre too.", "The U lowers the filled states of the shell that it acts on and raises the empty ones, so these figures depend on its size.", "The shares of the highest filled and the lowest empty state are means over any states that are degenerate with them. Those within 0.3 eV can differ, since a flatter band nearby can outweigh that state.", "The rest of the states lies in shells that aren't named, such as most elements' outer s, or in no orbital, as between the atoms. Most metals' empty p shells aren't projected on, so their neighbours' counts and shares take in part of that weight.", "The remaining notes are on the crystal's structure and ground state.", "In our tests on oxides, the gap in r²SCAN with a U missed measured ones by 0.5 eV on average, and was about as often too wide as too narrow.", "r²SCAN+U can choose the wrong magnetic order, or give one to a crystal that really has none."], "structure": {"cell": {"a": 5.782, "b": 5.772, "c": 8.254}, "sites": [["Ni", "4a", 0, 0, 0], ["Co", "4c", 0.25, 0.25, 0.25], ["Fe", "4e", 0, 0.25, 0.6164], ["O", "8h", 0, 0.0245, 0.248], ["O", "8i", 0.2411, 0.25, 0.018]], "relaxed_in": "r²SCAN+U (U = 2.4 eV on Ni, 2.3 eV on Co and 2.5 eV on Fe)", "starting_structure": "a guess, made by putting other elements into another crystal's structure, and relaxing or resizing it with learned potentials"}, "values": {"filled_shells": {"Ni 3d": {"electrons_per_atom": 8.2, "centre_eV": -2.69, "lower_mark_eV": -5.7, "upper_mark_eV": -1.0}, "Co 3d": {"electrons_per_atom": 7.1, "centre_eV": -2.85, "lower_mark_eV": -5.7, "upper_mark_eV": -1.3}, "Fe 3d": {"electrons_per_atom": 5.7, "centre_eV": -5.93, "lower_mark_eV": -7.5, "upper_mark_eV": -2.0}, "O 2p": {"electrons_per_atom": 5.1, "centre_eV": -3.89, "lower_mark_eV": -6.6, "upper_mark_eV": -1.2}}, "shares_within_0.3_eV_of_the_valence_band_top_percent": {"O 2p": 57, "Ni 3d": 24, "Fe 3d": 12, "Co 3d": 5, "the rest": 1}, "shares_within_0.3_eV_of_the_conduction_band_bottom_percent": {"Fe 3d": 48, "Co 3d": 38, "O 2p": 8, "the rest": 6}, "shares_of_the_highest_filled_state_percent": {"O 2p": 64, "Ni 3d": 25, "Fe 3d": 6, "Co 3d": 4, "the rest": 1}, "shares_of_the_lowest_empty_state_percent": {"Co 3d": 53, "Fe 3d": 28, "O 2p": 6, "the rest": 13}, "other_spins_edge_below_the_valence_band_top_eV": 0.66, "other_spins_edge_above_the_conduction_band_bottom_eV": 0.08, "top_and_bottom_have_opposite_spins": false}, "ground_state": {"method": "r²SCAN+U", "program": "our DFT code", "energy_above_hull_meV_per_atom": 12, "magnetic_order": "ferrimagnetic"}, "run_times": {"this_property": ["Our DFT code, r²SCAN+U single point with density of states (14 atoms, 6×6×6 k-mesh, 14×14×14 k-mesh for the density of states, spin-polarised): 2.3 min on 16 vCPUs (AMD EPYC)."]}}